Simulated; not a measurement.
{"formula": "BiNiIn2O6", "space_group": "R3", "property": "relaxed structure and formation energy", "method": {"name": "r²SCAN+U (U = 2.4 eV on Ni)", "program": "dft", "known_error": "On oxides and halides with a U in our tests, it missed measured formation enthalpies by 0.03 eV per atom and volumes by 1% on average. Its competing phases and elements may have used any of our builds. Put on one zero, their energies agreed within 0.13 meV per atom in nine of ten, but about one magnetic run in fifty ended in another state."}, "notes": ["A learned potential took the relaxation's first steps, and DFT finished it. No distortion of lower symmetry was looked for, except any that an order of spins or orbitals brings, so the crystal may be unstable against one.", "The values with spin–orbit coupling rest on a further run, with no atom moved and the spins started along c. All the others leave it out. In our tests on four compounds of Pb, formation energies lay 0.12 eV per atom below measured enthalpies on average without the coupling, and 0.03 below with it.", "The hull is built from a list of measured and predicted phases of these elements, in the same method. Most of those were relaxed by a learned potential and then loosely by DFT, which in a few left the potential's cell as it was.", "The energies of the metals with a U, and of O₂, F₂ and Cl₂, each have a shift that is fitted to measured formation enthalpies.", "The states at the Fermi level are averaged over about 0.1 eV.", "A label such as In1 counts that element's sites, in the structure's order.", "Our list of phases has no other structure of this formula, so none was compared.", "r²SCAN+U can choose the wrong magnetic order, or give one to a crystal that really has none."], "caution": "Some of these results are doubtful; see the notes after them.", "structure": {"cell": {"a": 5.506, "c": 14.527}, "sites": [["Bi", "3a", 0, 0, 0], ["Ni", "3a", 0, 0, 0.4908], ["In", "3a", 0, 0, 0.2794], ["In", "3a", 0, 0, 0.7868], ["O", "9b", 0.0104, 0.2895, 0.3935], ["O", "9b", 0.0355, 0.6775, 0.5566]], "relaxed_in": "r²SCAN+U (U = 2.4 eV on Ni)", "before_relaxation": {"source": "a calculated one from the Alexandria database", "space_group": "R3", "cell": {"a": 5.57, "c": 14.74}, "sites": [["Bi", "3a", 0, 0, 0], ["Ni", "3a", 0, 0, 0.4925], ["In", "3a", 0, 0, 0.281], ["In", "3a", 0, 0, 0.7876], ["O", "9b", 0.0086, 0.2889, 0.3951], ["O", "9b", 0.0357, 0.6778, 0.5579]]}}, "values": {"formation_energy_eV_per_atom": -1.485, "energy_above_hull_meV_per_atom": 94, "band_gap_eV": 0.0, "states_at_fermi_level_per_eV_per_atom": 0.16, "unenhanced_sommerfeld_coefficient_mJ_per_K2_per_mol_of_atoms": 0.38, "density_g_per_cm3": 7.75, "volume_Å3_per_atom": 12.71, "magnetic_order": "ferromagnetic", "kind_of_order_is_decided_in_this_method": true, "net_moment_μB_per_formula_unit": 1.14, "formation_energy_with_spin_orbit_eV_per_atom": -1.436, "band_gap_with_spin_orbit_eV": 0.0, "states_at_fermi_level_with_spin_orbit_per_eV_per_atom": 0.16, "dimensions_of_bonding": 3, "is_polar": true, "nearest_neighbours_Å": {"Ni–O": 2.11, "In–O": 2.13, "Bi–O": 2.2}, "neighbours": {"Bi": "6 O (3 at 2.20 and 3 at 2.31 Å) [BiO₆ octahedron, angles 77 to 105°]", "Ni": "6 O at 2.11 Å [NiO₆ octahedron, angles 80 to 101°]", "In1": "6 O (3 at 2.13 and 3 at 2.28 Å) [InO₆ octahedron, angles 73 to 106°]", "In2": "6 O (3 at 2.13 and 3 at 2.24 Å) [InO₆ octahedron, angles 80 to 104°]", "O1": "1 Ni at 2.11 Å, 2 In at 2.13 and 2.28 Å and 1 Bi at 2.20 Å", "O2": "1 Ni at 2.11 Å, 2 In at 2.13 and 2.24 Å and 1 Bi at 2.31 Å"}, "shortest_distances_of_other_pairs_Å": {"Ni–In": 3.07, "Bi–In": 3.1, "Bi–Ni": 3.92, "In–In": 3.93}, "lowest_mixture_of_other_formulas": [{"formula": "In2O3", "space_group": "Ia-3", "share_of_atoms": 0.429, "formation_energy_eV_per_atom": -1.94, "structure_is_from": "the Materials Project"}, {"formula": "Bi3InO7", "space_group": "Ima2", "share_of_atoms": 0.314, "formation_energy_eV_per_atom": -1.419, "structure_is_from": "our own calculations"}, {"formula": "Ni7O8", "space_group": "Fm-3m", "share_of_atoms": 0.214, "formation_energy_eV_per_atom": -1.166, "structure_is_from": "our own calculations"}, {"formula": "BiO2", "space_group": "C2/c", "share_of_atoms": 0.043, "formation_energy_eV_per_atom": -1.199, "structure_is_from": "the Materials Project"}], "energy_above_that_mixture_meV_per_atom": 94}, "notes_on_the_results": {"notes": ["Through its 6 O, Bi shares a face with 1 In, edges with 3 In, and corners with 6 Ni and 3 In. Through its 6 O, Ni shares a face with 1 In, edges with 3 In, and corners with 6 Bi and 3 In. Through its 6 O, In1 shares a face with 1 Ni, edges with 3 Bi, and corners with 3 Ni and 6 In (In–O–In 128 to 134°). Through its 6 O, In2 shares a face with 1 Bi, edges with 3 Ni, and corners with 3 Bi and 6 In (In–O–In 128 to 134°).", "The formation energy is relative to rhombohedral Bi, Ni's fitted energy, tetragonal In and O₂'s fitted energy.", "Occupations of the d shells' natural orbitals, out of 1 for each spin, with U = 2.4 eV on Ni: Ni, majority 1.00 × 3, 0.98 × 2 and minority 1.00 × 2, 0.99, 0.14 × 2.", "The electrons with a U may settle in several states, and this is the lowest that a search found in this cell.", "Its electrons could fill whole bands, but these overlap the next by at least 1.08 eV.", "The crystal comes out as a metal with its U, which suits insulators: a U favours moments, and an order of charges or orbitals that would open a gap can be missed."]}, "run_times": {"relaxation_and_ground_state": ["The learned potential PET-OMat, first guess at the structure, which DFT may not use (10 atoms): 9 s on 4 vCPUs (AMD EPYC).", "r²SCAN+U single point, 7 runs (10 atoms): from 9 s (4×4×4 k-mesh, spin-polarised) to 16 s (162 k-points, spin-polarised, light settings) on 4 vCPUs (AMD EPYC), summing to 84 s.", "r²SCAN+U single point, 11 runs (spin-polarised): from 11 s (20 atoms, 108 k-points, light settings) to 3.3 min (40 atoms, 256 k-points) on 16 vCPUs (AMD EPYC), summing to 7.8 min.", "r²SCAN+U search for the lowest filling of the orbitals, 2 runs (10 atoms, 25 k-points, spin-polarised, light settings): 11 to 16 s each on 4 vCPUs (AMD EPYC).", "r²SCAN+U relaxation, 3 runs (spin-polarised, 5 steps): from 12 s (20 atoms, 81 k-points) to 1.9 min (40 atoms, 84 k-points) on 16 vCPUs (AMD EPYC), summing to 2.5 min.", "r²SCAN+U single point with band energies, 2 runs (10 atoms, 1,024 k-points, spin-polarised): 26 s (bands at 13 k-points) and 32 s (bands at 294 k-points) on 16 vCPUs (AMD EPYC).", "r²SCAN+U single point with density of states (10 atoms, 196 k-points, 1,568-point k-mesh for the density of states, spin-polarised): 20 s on 16 vCPUs (AMD EPYC).", "r²SCAN+U+SOC single point with density of states (10 atoms, 196 k-points, 1,568-point k-mesh for the density of states): 69 s on 16 vCPUs (AMD EPYC).", "Together these used 3.5 vCPU-hours."]}}